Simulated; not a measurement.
{"formula": "NaTlPaCl6", "space_group": "P-31c", "property": "relaxed structure and formation energy", "method": {"name": "r²SCAN+rVV10", "program": "dft", "known_error": "On compounds of Pa to Cm in our tests, with or without rVV10, it missed over 50 measured formation enthalpies by 0.07 to 0.08 eV per atom and 147 volumes by 2.2% on average. Its competing phases and elements may have used any of our builds. Put on one zero, their energies agreed within 0.13 meV per atom in nine of ten, but about one magnetic run in fifty ended in another state."}, "notes": ["A learned potential took the relaxation's first steps, and DFT finished it. No distortion of lower symmetry was looked for, except any that an order of spins or orbitals brings, so the crystal may be unstable against one.", "The values with spin–orbit coupling rest on a further run, with no atom moved and the spins started along c. All the others leave it out. With Pa to Cm we haven't tested the coupling's effect on the formation energy against measurement, and it can differ much between functionals and between programs.", "The hull is built from a list of measured and predicted phases of these elements, in the same method. Most of those were relaxed by a learned potential and then loosely by DFT, which in a few left the potential's cell as it was.", "In our tests the cohesive energies of Th to Cm missed by up to 1 eV per atom.", "Without spin–orbit coupling, which lowers free atoms of Tl, Pb, Bi and Po, the cohesive energy is too high.", "The formation energy is relative to bcc Na, hcp Tl, tetragonal Pa and Cl₂ molecules.", "Our list of phases has no other structure of this formula, so none was compared.", "Few compounds of Pa have been made, so a missing competing phase is likelier than usual.", "A partly filled 5f shell has several states in r²SCAN, and a calculation can end in one that is up to 0.1 eV per atom above the lowest, with another gap and another ranking of the magnetic orders.", "The moments on protactinium are the spins alone, without the orbital moment, which opposes the spin and is usually as large or larger. The real moments on protactinium, and their order, may be quite different, or they may vanish.", "Protactinium has no stable isotope, so this crystal is radioactive.", "With spin–orbit coupling a gap in r²SCAN+rVV10 is usually too narrow, so it needn't be nearer the real one than the gap without.", "r²SCAN+rVV10 can choose the wrong magnetic order, or give one to a crystal that really has none."], "caution": "Some of these results are doubtful; see the notes after them.", "values": {"formation_energy_eV_per_atom": -2.021, "energy_above_hull_meV_per_atom": 18, "cohesive_energy_eV_per_atom": 4.04, "band_gap_eV": 1.31, "gap_is_direct": true, "least_direct_gap_eV": 1.31, "density_g_per_cm3": 3.91, "volume_Å3_per_atom": 31.66, "magnetic_order": "ferromagnetic", "kind_of_order_is_decided_in_this_method": false, "net_moment_μB_per_formula_unit": 1.0, "formation_energy_with_spin_orbit_eV_per_atom": -1.998, "band_gap_with_spin_orbit_eV": 1.02, "dimensions_of_bonding": 3, "is_polar": false, "nearest_neighbours_Å": {"Pa–Cl": 2.65, "Na–Cl": 2.78, "Tl–Cl": 3.15}, "neighbours": {"Na": "6 Cl at 2.78 Å [NaCl₆ octahedron, angles 80 to 95°]", "Tl": "6 Cl at 3.15 Å [TlCl₆ octahedron]", "Pa": "6 Cl at 2.65 Å [PaCl₆ octahedron, angles 84 to 95°]", "Cl": "1 Pa at 2.65 Å, 1 Na at 2.78 Å and 1 Tl at 3.15 Å"}, "lowest_mixture_of_other_formulas": [{"formula": "Na2PaCl6", "space_group": "P4_2/mnm", "share_of_atoms": 0.5, "formation_energy_eV_per_atom": -2.232, "structure_is_from": "OQMD"}, {"formula": "Tl2PaCl6", "space_group": "P2_1/c", "share_of_atoms": 0.5, "formation_energy_eV_per_atom": -1.845, "structure_is_from": "Alexandria"}], "energy_above_that_mixture_meV_per_atom": 18}, "structure": {"cell": {"a": 7.104, "c": 13.039}, "sites": [["Na", "2c", "1/3", "2/3", 0.25], ["Tl", "2b", 0, 0, 0], ["Pa", "2d", "2/3", "1/3", 0.25], ["Cl", "12i", 0.0131, 0.3763, 0.6334]], "relaxed_in": "r²SCAN+rVV10", "before_relaxation": {"source": "a calculated one from the Alexandria database", "space_group": "P-31c", "cell": {"a": 7.233, "c": 13.772}, "sites": [["Na", "2c", "1/3", "2/3", 0.25], ["Tl", "2b", 0, 0, 0], ["Pa", "2d", "2/3", "1/3", 0.25], ["Cl", "12i", 0.0205, 0.3756, 0.6399]]}}, "notes_on_the_results": {"notes": ["Through its 6 Cl, Na shares edges with 3 Pa, and corners with 6 Tl. Through its 6 Cl, Tl shares corners with 6 Na and 6 Pa. Through its 6 Cl, Pa shares edges with 3 Na, and corners with 6 Tl.", "The magnetic order is undecided, since the lowest states are too close to rank with confidence. The spins lie 7.1 Å or more apart and hardly couple, so they would be paramagnetic at all but the lowest temperatures.", "The band gap is direct, at a point near k = (0.33, 0.33, 0.4). Both edges of the gap belong to the majority spin. The valence bands are as high at Γ, to within 0.01 eV. r²SCAN puts the filled 5f levels of protactinium too high and the empty ones too low, so the real gap may be much wider than r²SCAN's, as it was by 1.5 to 2 eV in our tests of three dioxides. Here k is in the reciprocal axes of the conventional cell."]}, "run_times": {"relaxation_and_ground_state": ["The learned potential PET-MAD, first guess at the structure, which DFT may not use (18 atoms): 11 s on 4 vCPUs (Intel Xeon).", "r²SCAN+rVV10 single point, 5 runs (spin-polarised): from 7 s (18 atoms, 32 k-points) to 12 s (36 atoms, 16 k-points, light settings) on 16 vCPUs (AMD EPYC), summing to 49 s.", "r²SCAN+rVV10 single point, 5 runs (18 atoms, light settings): from 9 s to 22 s (both of those: 12 k-points, spin-polarised) on 4 vCPUs, summing to 72 s.", "r²SCAN+rVV10 relaxation, 3 runs (18 atoms, spin-polarised): from 15 s to 19 s (both of those: 75 k-points, 2 steps) on 16 vCPUs, summing to 52 s.", "r²SCAN+rVV10 single point with band energies, 3 runs (18 atoms, spin-polarised): from 12 s (12 k-points, bands at 10 k-points) to 18 s (75 k-points, bands at 25 k-points) on 16 vCPUs, summing to 46 s.", "r²SCAN+rVV10+SOC single point with band energies, 2 runs (18 atoms, 12 k-points): 16 s (bands at 10 k-points) and 20 s (with a search for the band edges over many further k-points) on 16 vCPUs (AMD EPYC).", "Together these used 54 vCPU-minutes."]}}